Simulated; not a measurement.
{"property": "XPS core-level shifts at a defect", "host": "cubic BN", "formula": "BN", "space_group": "F-43m", "defect": "a vacancy of N next to an interstitial H", "symbol": "v_N–H_i(0)", "charge": 0, "series": ["Core-level shifts of the host's atoms around an interstitial guest next to a vacancy of N in cubic BN"], "method": "Every value is calculated by DFT, and not measured, in the plane-wave PAW program VASP 6.6.1. The cell has 216 sites, on a lattice from r²SCAN in our DFT code, with one mean-value k-point, a cutoff of 410 eV and the PAW files B_GW, H and N. The start is the lowest state of this charge in an earlier search of many sites, shapes and spins, in r²SCAN and HSE06. Its relaxation is in the meta-GGA r²SCAN, as a closed shell. That state's bonds, charges and core levels are used to choose at most three atoms, within 5.5 Å of the defect. On that structure, r²SCAN, the screened hybrid HSE06 and the GGA PBEsol give each one's binding energy as the difference of two total energies (ΔSCF), without and with a whole core hole. Its electron leaves the cell, the valence electrons relax, and the atoms and the other core electrons are held. The hole has no spin, and there is no spin–orbit coupling. Such an energy holds a constant of the PAW file, so only its shift is given, from a reference in the same supercell. Our own code aligns each cell with the perfect one by its far atoms' core levels, and takes out the potential of a charged defect's images, as Kumagai and Oba's point charges (Phys. Rev. B 89, 195205) in the crystal's calculated static permittivity. Bader charges are from critic2, with the smooth valence density summed in the whole density's basins, so they can differ from all-electron ones. The warm-ups start from neutral atoms' density, which in a charged cell draws a harmless warning from VASP's mixer (BRMIX).", "definitions": "A positive shift is to a higher binding energy. It's that between two peaks of one sample, with one Fermi level, in the limit of few defects. A defect that moves the Fermi level also moves all the peaks together, which isn't counted. A charged defect's own potential is counted, with no screening by free carriers or by a nearby defect of the other sign. The initial-state part is from the Kohn–Sham core level in the ground state, and the screening part is the rest, which is negative where the electrons screen the hole better than at the reference. The final state is the one that an SCF with a closed shell reached, and there are no satellites, widths or intensities. Few atoms lie beside a dilute defect, so a shift doesn't show that its peak could be seen. A small v is a vacancy.", "lab_check": "This method missed its lab check, whose mark was a mean miss of 25%. On 36 shifts of a host's atom with one or two known bonds changed, r²SCAN's mean miss was 0.63 eV, or 56% of the measured shifts' mean size (59% in HSE06 and 52% in PBEsol). Of the 34 that were measured at 0.3 eV or more, it gave 33 the right sign and 1 almost no shift, but it gave the smaller shift of Si–H in silicon the wrong sign. All are lines of O, C, Si, Ge or As, so no metal's line was checked, and none was measured at a lone defect in a bulk crystal. They are of the same bond at a surface, at an interface or in a film, where its strain, screening and charge differ. Our shift was too large in 13 of the 14 where our defect was charged (mostly O–H), and too small in 15 of the 22 where it was neutral. On 6 shifts between two forms of a guest, mostly in heavily doped or implanted samples, r²SCAN's mean miss was 2.55 eV (89%), with every sign right. Most of that miss is from two shifts in SiO₂ between forms of opposite charge, which it made about 2.5 times too large.", "known_error": "In our tests in r²SCAN, a cell about twice as large moved 35 shifts at 16 charged defects by a mean 0.02 eV (1.5% of their mean size) and at most 0.08, and 12 shifts at 6 neutral ones by a mean 0.04 eV (6%) and at most 0.15, at a deep defect in silicon. A cutoff of 600 eV with harder PAW files for the light elements moved 20 shifts by a mean 0.01 eV (0.7%). Like atoms' core levels in the perfect cells differ by up to 0.04 eV, and mostly by under 0.01, so a shift of under 0.1 eV means little. Searching 61 defects again, with three times the random moves, found a lower state at 7 of their 183 stable charges (4%).", "notes": ["H has no core level.", "In our test on one pair of gas molecules, the frozen core of this PAW file for B made the B 1s shift 7% larger than all-electron ΔSCF's in PySCF."], "lines": [{"line": "B 1s", "atom": "B2", "which": "the B whose bonds the defect changes most, or one of several such, which is on or near a site of its own, 1.1 Å from the nearest part of the defect", "neighbours_in_r²SCAN": "1 H at 1.11 Å and 3 N at 1.54 Å", "Bader_charge_in_r²SCAN_e": 2.05, "against": "the line of B in the perfect crystal", "shift_eV": {"r²SCAN": -2.53, "HSE06": -2.58, "PBEsol": -2.42}, "agreement_between_methods": "The three methods agree on the sign. They span 0.16 eV, or 6% of their mean size.", "parts_in_r²SCAN_eV": {"initial_state": -2.34, "screening": -0.19}, "alignment_and_images_included_in_r²SCAN_eV": -0.06, "reference_sites_in_r²SCAN": [{"neighbours": "4 N at 1.56 Å", "Bader_charge_e": 2.19}]}, {"line": "N 1s", "atom": "N6", "which": "of the N at and around the defect, the one with the largest initial-state shift, which is on or near a site of its own, 2.1 Å from the nearest part of the defect", "neighbours_in_r²SCAN": "4 B at 1.52 to 1.56 Å", "Bader_charge_in_r²SCAN_e": -2.2, "against": "the line of N in the perfect crystal", "shift_eV": {"r²SCAN": -0.26, "HSE06": -0.27, "PBEsol": -0.25}, "agreement_between_methods": "The three methods agree on the sign. They span 0.02 eV, or 8% of their mean size.", "parts_in_r²SCAN_eV": {"initial_state": -0.3, "screening": 0.04}, "alignment_and_images_included_in_r²SCAN_eV": -0.06, "reference_sites_in_r²SCAN": [{"neighbours": "4 B at 1.56 Å", "Bader_charge_e": -2.19}]}, {"line": "N 1s", "atom": "N11", "which": "of the N at and around the defect, the one with the largest positive initial-state shift, which is on or near a site of its own, 2.5 Å from the nearest part of the defect", "neighbours_in_r²SCAN": "4 B at 1.55 to 1.59 Å", "Bader_charge_in_r²SCAN_e": -2.19, "against": "the line of N in the perfect crystal", "shift_eV": {"r²SCAN": 0.06, "HSE06": 0.07, "PBEsol": 0.07}, "agreement_between_methods": "The three methods agree that it's within 0.1 eV of zero. They span 0.01 eV.", "parts_in_r²SCAN_eV": {"initial_state": 0.2, "screening": -0.14}, "alignment_and_images_included_in_r²SCAN_eV": -0.06, "reference_sites_in_r²SCAN": [{"neighbours": "4 B at 1.56 Å", "Bader_charge_e": -2.19}]}], "structure_in_r²SCAN": {"shape": "One H lies between the sites, with 1 B at 1.11 Å. A 4-fold site of N is empty, 0.68 Å from the H.", "largest_force_eV_per_Å": 0.03, "nearest_and_most_shifted_atoms": {"columns": "atom, x, y and z (Å from the defect's middle), Bader charge (e), and initial-state shift (eV; B 1s and N 1s) from its own site in the perfect crystal, or for one of the defect's own atoms from its reference", "rows": ["H1 0.197 0.195 -0.196 -0.68 –", "B2 0.834 0.834 -0.834 +2.05 -2.34", "B3 -1.158 0.637 1.158 +1.78 +0.14", "B4 -1.158 -1.158 -0.637 +1.78 +0.14", "B5 0.637 -1.158 1.158 +1.78 +0.14", "N6 1.667 -0.166 -1.667 -2.20 -0.30", "N7 1.667 1.667 0.166 -2.20 -0.30", "N8 -0.166 1.667 -1.667 -2.20 -0.30", "N9 -1.970 1.564 0.195 -2.19 +0.20", "N10 -1.970 -0.195 -1.564 -2.19 +0.20", "N11 -0.195 1.564 1.970 -2.19 +0.20", "N12 -0.195 -1.970 -1.564 -2.19 +0.20", "N13 1.564 -0.195 1.970 -2.19 +0.20", "N14 1.564 -1.970 0.195 -2.19 +0.20", "N15 -2.035 -0.221 2.034 -2.24 +0.05", "N16 -2.035 -2.034 0.221 -2.24 +0.05", "B17 2.545 0.717 -2.545 +2.20 -0.26", "B18 2.545 2.545 -0.717 +2.20 -0.26", "B19 0.717 2.545 -2.545 +2.20 -0.26"]}, "primitive_cell_Å": ["1.8049 -1.8049 0.0000", "-1.8049 0.0000 -1.8049", "1.8049 1.8049 0.0000"], "supercell_matrix": [[-3, 0, 3], [-3, 0, -3], [-3, -6, -3]], "nearest_image_Å": 10.8}, "run_times": ["r²SCAN relaxation in VASP, with core levels and a triplet's single point (216 atoms): 410 s on 16 vCPUs (Intel Xeon).", "r²SCAN relaxation of the perfect cell in VASP, with core levels (216 atoms): 154 s on 16 vCPUs (AMD EPYC).", "r²SCAN single point in VASP, and its Bader charges in critic2, 2 runs (216 atoms): 119 to 168 s each on 16 vCPUs (AMD EPYC).", "r²SCAN single points without a core hole and with each, in VASP, from a semilocal warm-up, 3 runs (216 atoms): 161 to 460 s each on 16 vCPUs (AMD EPYC).", "HSE06 single point without a core hole, in VASP, from a semilocal warm-up, 2 runs (216 atoms): 555 to 671 s each on 16 vCPUs (AMD EPYC, Intel Xeon).", "HSE06 single point with a core hole, in VASP, from a semilocal warm-up, 5 runs (216 atoms): 319 to 550 s each on 16 vCPUs (AMD EPYC, Intel Xeon).", "PBEsol single points without a core hole and with each, in VASP, from a semilocal warm-up, 3 runs (216 atoms): 101 to 238 s each on 16 vCPUs (AMD EPYC).", "PBEsol single point without a core hole, in VASP, from a semilocal warm-up (216 atoms): 150 s on 16 vCPUs (AMD EPYC)."]}